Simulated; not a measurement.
{"formula": "Zr3RhIrIn3", "space_group": "P-6", "property": "plasma frequency and Fermi velocity", "method": {"name": "r²SCAN", "program": "The DFT code and BoltzTraP2 26.3.1", "known_error": "In our tests on 28 metals, its plasma frequencies missed the measured ones by 13% in the median and were mostly too high, most of all in the magnets Fe and FeSn, at 1.7 and 2.6 times the measured."}, "notes": ["BoltzTraP2 interpolated the bands from 154 irreducible k-points. The sums over the Fermi surface are at 300 K, without spin–orbit coupling. The plasma frequency is Drude's, unscreened. All electrons are taken to have one mean free path λ, which isn't calculated. Correlations that make electrons heavier are left out."], "structure": {"cell": {"a": 7.469, "c": 3.33}, "sites": [["Zr", "3j", 0.0911, 0.3353, 0], ["Rh", "1b", 0, 0, 0.5], ["Ir", "1d", "1/3", "2/3", 0.5], ["In", "3k", 0.4332, 0.3304, 0.5]], "relaxed_in": "r²SCAN", "starting_structure": "a calculated one from the Open Quantum Materials Database"}, "values": {"plasma_frequency_eV": 3.47, "rms_fermi_velocity_1e5_m_per_s": 5.23, "resistivity_times_mean_free_path_1e-16_ohm_m2": 22.2, "lowest_plasma_frequency_eV": 2.38, "highest_plasma_frequency_eV": 4.98, "resistivity_times_mean_free_path_along_best_axis_1e-16_ohm_m2": 11.8, "resistivity_times_mean_free_path_along_worst_axis_1e-16_ohm_m2": 40.0}, "ground_state": {"method": "r²SCAN", "program": "dft", "energy_above_hull_meV_per_atom": 0, "magnetic_order": "none"}, "notes_on_the_results": {"notes": ["The plasma frequency is 2.38 eV in the ab plane and 4.98 along c, with a root mean square of 3.47. On their own k-mesh, these sums have 0.34 states per eV and atom at the Fermi level.", "The resistivity times λ is 40.0 × 10⁻¹⁶ Ω m² in the ab plane and 11.8 along c, with a harmonic mean of 22.2."]}, "run_times": {"this_property": ["r²SCAN single point with band energies (8 atoms, 324 k-points, bands at 72 k-points): 25 s on 4 vCPUs (AMD EPYC).", "r²SCAN single point with band energies, 2 runs (8 atoms, 324 k-points): 11 s (bands at 154 k-points) and 17 s (bands at 320 k-points) on 16 vCPUs (AMD EPYC).", "BoltzTraP2, band interpolation and Boltzmann transport, 2 runs (8 atoms, 5 bands): 4 s (72 irreducible k-points) and 4 s (154 irreducible k-points) on 4 vCPUs (AMD EPYC).", "Together these used 9.7 vCPU-minutes."]}}